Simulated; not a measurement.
{"formula": "Ti4IrBi2", "space_group": "I4/mcm", "property": "magnetic moments under pressure", "method": {"name": "r²SCAN, from cells of slightly less and more volume with the shape and atoms relaxed, at 0 K", "program": "dft", "known_error": "In our tests of r²SCAN on three strongly magnetic metals, the net moment's fall with pressure was within 12% of the measured one in two of them, but three times too small in YFe₂, and in 29 crystals whose d ln m/d ln V was 1 or more, another meta-GGA found no magnetic order in half, and typically differed by a factor of two in the rest."}, "notes": ["The values leave out spin–orbit coupling.", "The remaining notes are on the crystal's structure and ground state.", "r²SCAN can give a metal moments that are too large, or that the real one lacks, and can choose the wrong order."], "caution": "Some of these results are doubtful; see the notes after them.", "structure": {"cell": {"a": 10.585, "c": 5.13}, "sites": [["Ti", "16k", 0.0839, 0.2009, 0], ["Ir", "4a", 0, 0, 0.25], ["Bi", "8h", 0.1415, 0.6415, 0]], "relaxed_in": "r²SCAN", "starting_structure": "a guess, made by putting other elements into another crystal's structure, and relaxing or resizing it with learned potentials"}, "values": {"log_moment_slope_with_log_volume": 2.72, "hydrostatic_bulk_modulus_GPa": 86.1}, "ground_state": {"method": "r²SCAN", "program": "dft", "energy_above_hull_meV_per_atom": 0, "magnetic_order": "antiferromagnetic"}, "notes_on_the_results": {"notes": ["With 2% less and more volume (steps of 0.02 in ln V), and the shape and atoms relaxed, in the same magnetic order, the pressure changes by +1.81 and −1.64 GPa, which is a bulk modulus of 86.1 GPa. Each 1% of volume changes a by 0.38% and c by 0.24%.", "The integral of the spin density's size, which is 0.35 μB per atom, changes by −5.67% when squeezed and by +5.21% when stretched, so d ln m/d ln V is 2.72.", "Its elastic constants didn't settle whether the structure is mechanically stable, and these results are for it with its symmetry kept.", "The remaining notes are on the crystal's structure and ground state.", "In its magnetic order, a distortion shifts atoms by up to 0.02 Å, which is averaged out in the structure that is given."]}, "run_times": {"this_property": ["r²SCAN relaxation in a fixed cell, 6 runs (14 atoms, 320 k-points, spin-polarised): from 1.9 min (3 steps) to 2.8 min (4 steps) on 16 vCPUs, summing to 13 min."]}}